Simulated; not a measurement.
{"material": "amorphous SiO₂/largely crystalline HfO₂ with an oxide layer of 75% Mg and 25% Li", "family": "dipole layers between amorphous silica and largely crystalline hafnia", "design": {"dopant": "Mg", "codopant": "Li", "share": 25}, "added_cations_1e14_per_cm2": {"Li": 1.81, "Mg": 5.44}, "method": "Learned potentials made this structure. NEP89 quenched the two films, and PET-MAD relaxed them, and then, with every mass set to 25 u, melted the middle of the stack at 5000 K, held it at 3200 K for 4.5 ps, cooled it to 1400 K in 9 ps and then to 100 K, and relaxed it. r²SCAN at 500 eV (PAW, Γ point, dipole correction) then relaxed it for up to 12 steps, towards 0.12 eV/Å. Atoms tagged 0 stayed where the potentials put them, and those tagged 2 moved as one body. The undoped stacks' and crystalline oxides' values were calculated beforehand in the DFT code, with the same PAW files. A threshold shift is the vacuum step of a blank, which is the same stack with a layer of HfO₂, less this stack's.", "check_against_measurements": "This method missed its check: for six elements, differences between mean shifts were 0.32 V off, where 0.25 was allowed and predicting no change gives 0.44. That supports a large change's direction, and not its size. The other quantities are unchecked. No measured shift was compared for Li.", "limits": "There is no silicon channel, gate metal or fixed charge, and the layer was put at the interface by hand. The potentials have no explicit long-range electrostatics. PET-MAD's energies favour large dipoles more than r²SCAN's do, so it probably exaggerates differences between layers. The slab's free faces can set its gap. The melt's height is fixed by an assumed volume for each oxide, which the added thickness mostly repeats.", "note": "This is one small glass. Its step scatters from glass to glass by 0.6 to 1.2 V, depending on the layer, so only the mean of many is a prediction. A state's shares are as the DFT code divides it among the atoms, and another division would give other shares.", "zero_of_the_shifts": "The blank only adds HfO₂ to HfO₂, which should shift nothing, yet its vacuum step lies 0.26 ± 0.05 V from that of the stack with no layer, for an unknown cause. So the zero of these shifts is unsure by about that much, and those from the blank were mostly more negative than the measured ones.", "threshold_shift_of_all_cells_V": {"mean": -0.521, "standard_error": 0.086, "cells": 126, "mean_from_the_stack_with_no_layer": -0.262}, "r2SCAN": {"vacuum_step_hafnia_less_silica_eV": -0.403, "slab_gap_eV": 4.034, "highest_filled_state_shares": {"Si": 0.03, "O": 0.94, "Hf": 0.0, "Li": 0.0, "Mg": 0.03}, "lowest_empty_state_shares": {"Si": 0.05, "O": 0.51, "Hf": 0.27, "Li": 0.01, "Mg": 0.17}, "threshold_shift_V": -1.077, "largest_force_left_eV_per_angstrom": 0.248, "dopants": {"Li": {"effective_coordination_number": 2.91, "oxygen_bond_angstrom": 1.944, "share_of_its_oxygens_on_Si": 0.33, "share_of_its_oxygens_on_Hf": 0.67}, "Mg": {"effective_coordination_number": 3.84, "oxygen_bond_angstrom": 1.98, "share_of_its_oxygens_on_Si": 0.62, "share_of_its_oxygens_on_Hf": 0.52}}, "Si_O_Si_bridges": 42, "oxygens_on_one_Si": 12, "O_O_bonds": 0}, "structure_from_the_learned_potentials": {"cell_angstrom": [10.5, 10.5, 28.0], "elements": "Si O Si O O O O O O Si O O Si O O O Si O O O Si O O O Si O O O O O Si O Si Si Si Si Si Si O O O O O Si Si O O O Si O O Si O Si Si O O Si O Si O O O O Si O O O O O Si O O Hf O O O O O O O O Hf Hf O Hf O O Hf O O O O O O O O O Hf Hf Hf Hf Hf Hf Hf O Hf O O O O O Hf Hf Hf Hf O O O Hf O O O Hf O O O Hf O O O O O Hf Hf O O O O Hf O Hf O O Li O O Mg Mg O O Li O Mg Mg O Mg O Mg", "tags": "001010011000010001111111000001010000111000110110110101100110010001101110211221221112112121212112221212111221111211212211222211222212122112121221111111111111111", "positions_angstrom": [[4.132, 8.754, 6.019], [2.688, 8.373, 5.317], [1.195, 1.224, 13.654], [7.721, 10.191, 6.38], [7.852, 9.887, 10.913], [3.812, 10.216, 6.627], [1.936, 1.716, 6.137], [1.826, 2.464, 10.6], [5.345, 9.933, 10.176], [5.612, 3.394, 6.731], [0.353, 2.418, 8.227], [10.269, 0.332, 6.733], [8.254, 7.881, 8.554], [9.375, 2.93, 10.433], [8.756, 3.938, 7.989], [3.432, 5.638, 8.437], [9.342, 2.672, 8.82], [4.281, 2.26, 10.412], [3.926, 8.935, 12.201], [4.801, 6.014, 13.05], [3.935, 9.305, 10.612], [5.693, 4.234, 11.0], [10.389, 1.617, 12.712], [1.284, 6.379, 9.944], [0.407, 1.832, 6.689], [3.043, 1.366, 8.406], [9.001, 9.326, 8.537], [4.945, 4.82, 6.307], [0.233, 7.231, 5.638], [1.757, 10.219, 13.298], [9.237, 6.753, 6.077], [3.482, 7.96, 9.826], [8.638, 3.799, 6.362], [2.546, 6.866, 9.062], [3.883, 5.871, 6.882], [1.753, 7.31, 6.164], [2.647, 8.876, 13.25], [8.415, 3.678, 14.677], [6.724, 1.77, 10.27], [9.83, 2.774, 5.861], [2.514, 5.866, 5.987], [5.71, 3.415, 8.335], [5.006, 3.416, 13.517], [2.016, 3.365, 11.946], [7.04, 8.724, 6.161], [7.803, 3.293, 17.309], [1.085, 1.393, 15.226], [8.46, 1.379, 8.342], [5.661, 2.956, 9.949], [2.336, 2.336, 13.177], [4.424, 7.41, 6.907], [8.134, 8.334, 11.446], [5.634, 8.903, 5.357], [4.825, 4.542, 12.378], [9.775, 2.999, 12.053], [9.16, 6.843, 7.7], [8.917, 5.226, 5.649], [2.955, 1.483, 9.982], [8.156, 7.336, 10.031], [3.354, 1.25, 6.838], [6.888, 8.104, 7.682], [9.604, 8.138, 12.017], [7.098, 3.296, 6.065], [4.581, 2.198, 6.326], [8.854, 0.055, 7.492], [6.039, 0.524, 12.523], [0.545, 4.077, 12.105], [1.863, 7.658, 7.784], [6.96, 7.83, 12.337], [3.144, 4.529, 11.987], [6.507, 0.288, 11.039], [8.114, 7.74, 5.414], [9.138, 1.473, 22.629], [6.78, 1.583, 16.966], [7.5, 4.972, 15.162], [6.329, 1.47, 22.679], [9.139, 4.975, 22.626], [8.021, 8.506, 18.94], [1.399, 3.222, 20.867], [3.894, 8.471, 22.63], [2.826, 6.788, 16.987], [0.312, 6.798, 16.674], [1.529, 8.416, 17.498], [10.433, 10.22, 22.256], [5.203, 3.727, 16.613], [4.069, 3.177, 18.461], [3.889, 1.478, 22.625], [2.703, 4.989, 18.822], [7.766, 1.472, 21.156], [5.25, 1.1, 15.517], [3.93, 6.721, 20.67], [3.508, 8.531, 14.573], [9.145, 8.473, 22.629], [5.65, 6.865, 17.405], [6.108, 8.643, 15.253], [3.886, 4.975, 22.63], [6.328, 4.971, 22.68], [3.924, 3.228, 20.67], [6.629, 5.027, 17.27], [5.183, 6.722, 22.256], [6.927, 8.461, 17.094], [2.518, 4.973, 21.154], [9.252, 3.249, 18.643], [9.462, 6.648, 18.548], [4.049, 6.578, 18.604], [6.649, 3.222, 20.866], [10.436, 6.722, 22.251], [0.297, 10.042, 17.174], [7.916, 10.331, 16.984], [9.87, 4.145, 15.265], [8.077, 1.416, 19.029], [9.175, 3.221, 20.672], [1.674, 5.112, 16.86], [1.599, 1.232, 17.189], [7.766, 4.972, 21.155], [4.52, 9.797, 15.855], [9.178, 10.22, 20.672], [1.08, 4.972, 22.677], [8.018, 5.102, 19.027], [9.305, 10.243, 18.533], [1.079, 1.471, 22.683], [6.335, 8.473, 22.681], [6.652, 10.221, 20.864], [5.178, 3.222, 22.254], [8.569, 3.539, 12.983], [8.188, 6.758, 16.955], [6.654, 6.723, 20.869], [5.186, 10.22, 22.254], [1.402, 10.222, 20.867], [3.929, 10.219, 20.673], [2.472, 4.913, 15.052], [9.179, 6.723, 20.669], [2.589, 3.099, 16.899], [2.521, 8.473, 21.156], [2.515, 1.472, 21.156], [5.395, 1.709, 18.366], [2.73, 1.549, 18.965], [1.405, 6.724, 20.862], [2.756, 10.046, 16.836], [10.429, 3.221, 22.256], [5.323, 9.518, 17.638], [7.771, 8.472, 21.157], [1.086, 8.47, 22.679], [2.815, 8.277, 19.042], [4.37, 0.12, 18.91], [0.071, 8.3, 18.893], [10.483, 1.734, 18.276], [0.574, 7.161, 11.557], [2.909, 6.048, 13.617], [1.847, 7.514, 12.916], [5.267, 4.861, 18.858], [10.2, 5.813, 9.028], [7.636, 2.274, 15.027], [5.538, 7.818, 13.485], [6.128, 1.835, 13.835], [10.498, 4.815, 18.226], [3.824, 3.442, 15.188], [2.786, 10.465, 10.503], [9.266, 5.992, 15.531]]}, "structure_after_r2SCAN": {"cell_angstrom": [10.5, 10.5, 28.0], "elements": "Si O Si O O O O O O Si O O Si O O O Si O O O Si O O O Si O O O O O Si O Si Si Si Si Si Si O O O O O Si Si O O O Si O O Si O Si Si O O Si O Si O O O O Si O O O O O Si O O Hf O O O O O O O O Hf Hf O Hf O O Hf O O O O O O O O O Hf Hf Hf Hf Hf Hf Hf O Hf O O O O O Hf Hf Hf Hf O O O Hf O O O Hf O O O Hf O O O O O Hf Hf O O O O Hf O Hf O O Li O O Mg Mg O O Li O Mg Mg O Mg O Mg", "tags": "001010011000010001111111000001010000111000110110110101100110010001101110211221221112112121212112221212111221111211212211222211222212122112121221111111111111111", "positions_angstrom": [[4.132, 8.754, 6.019], [2.688, 8.373, 5.317], [1.19, 1.157, 13.474], [7.721, 10.191, 6.38], [7.917, 9.818, 10.988], [3.812, 10.216, 6.627], [1.936, 1.716, 6.137], [1.816, 2.415, 10.568], [5.433, 9.843, 10.136], [5.612, 3.394, 6.731], [0.353, 2.418, 8.227], [10.269, 0.332, 6.733], [8.254, 7.881, 8.554], [9.35, 2.971, 10.404], [8.756, 3.938, 7.989], [3.432, 5.638, 8.437], [9.342, 2.672, 8.82], [4.317, 2.231, 10.398], [3.966, 8.854, 12.151], [4.7, 6.016, 13.086], [3.991, 9.278, 10.566], [5.721, 4.251, 10.985], [10.408, 1.576, 12.533], [1.297, 6.313, 9.908], [0.407, 1.832, 6.689], [3.043, 1.366, 8.406], [9.001, 9.326, 8.537], [4.945, 4.82, 6.307], [0.233, 7.231, 5.638], [1.773, 10.173, 13.085], [9.237, 6.753, 6.077], [3.508, 7.953, 9.782], [8.638, 3.799, 6.362], [2.546, 6.866, 9.062], [3.883, 5.871, 6.882], [1.753, 7.31, 6.164], [2.607, 8.795, 13.111], [8.379, 3.516, 14.63], [6.742, 1.736, 10.279], [9.83, 2.774, 5.861], [2.514, 5.866, 5.987], [5.71, 3.415, 8.335], [4.932, 3.393, 13.396], [2.034, 3.379, 11.87], [7.04, 8.724, 6.161], [7.513, 3.175, 17.131], [0.986, 1.262, 15.029], [8.46, 1.379, 8.342], [5.688, 2.956, 9.959], [2.327, 2.325, 13.106], [4.424, 7.41, 6.907], [8.267, 8.243, 11.452], [5.634, 8.903, 5.357], [4.743, 4.576, 12.319], [9.798, 2.992, 11.989], [9.16, 6.843, 7.7], [8.917, 5.226, 5.649], [2.984, 1.475, 9.977], [8.121, 7.317, 10.014], [3.354, 1.25, 6.838], [6.888, 8.104, 7.682], [9.77, 7.95, 11.883], [7.098, 3.296, 6.065], [4.581, 2.198, 6.326], [8.854, 0.055, 7.492], [6.006, 0.444, 12.478], [0.551, 4.098, 12.033], [1.863, 7.658, 7.784], [7.192, 7.683, 12.443], [3.178, 4.471, 11.73], [6.561, 0.227, 11.02], [8.114, 7.74, 5.414], [8.989, 1.352, 22.34], [6.718, 1.331, 16.829], [7.421, 4.806, 14.98], [6.18, 1.35, 22.39], [8.99, 4.854, 22.338], [7.899, 8.373, 18.68], [1.25, 3.101, 20.579], [3.745, 8.35, 22.341], [2.709, 6.627, 16.564], [0.158, 6.678, 16.4], [1.413, 8.284, 17.187], [10.284, 10.099, 21.967], [4.832, 3.937, 16.354], [3.898, 3.138, 18.189], [3.74, 1.357, 22.336], [2.518, 4.887, 18.523], [7.617, 1.352, 20.867], [5.111, 1.132, 15.316], [3.781, 6.6, 20.381], [3.372, 8.496, 14.516], [8.996, 8.353, 22.341], [5.5, 6.864, 17.212], [5.963, 8.616, 15.033], [3.737, 4.854, 22.342], [6.179, 4.85, 22.392], [3.775, 3.108, 20.381], [6.433, 4.955, 17.022], [5.034, 6.601, 21.967], [6.848, 8.372, 16.835], [2.369, 4.852, 20.865], [9.075, 3.152, 18.352], [9.313, 6.54, 18.284], [3.871, 6.435, 18.31], [6.5, 3.101, 20.578], [10.287, 6.601, 21.963], [0.234, 9.918, 16.901], [7.96, 10.138, 16.676], [9.791, 4.017, 15.328], [7.906, 1.243, 18.714], [9.026, 3.1, 20.384], [1.437, 4.915, 16.562], [1.475, 1.113, 16.996], [7.617, 4.852, 20.867], [4.446, 9.834, 15.668], [9.029, 10.1, 20.383], [0.93, 4.852, 22.388], [7.87, 5.01, 18.746], [9.243, 10.098, 18.262], [0.93, 1.35, 22.394], [6.186, 8.353, 22.393], [6.503, 10.1, 20.575], [5.029, 3.102, 21.965], [8.616, 3.49, 12.955], [8.036, 6.666, 16.673], [6.505, 6.602, 20.58], [5.037, 10.1, 21.965], [1.253, 10.102, 20.579], [3.78, 10.098, 20.384], [2.22, 4.771, 14.762], [9.03, 6.603, 20.381], [2.383, 2.974, 16.647], [2.372, 8.352, 20.867], [2.366, 1.352, 20.868], [5.254, 1.736, 18.082], [2.605, 1.451, 18.714], [1.256, 6.603, 20.573], [2.706, 9.961, 16.679], [10.28, 3.1, 21.967], [5.413, 9.702, 17.374], [7.622, 8.352, 20.868], [0.936, 8.35, 22.39], [2.678, 8.114, 18.721], [4.227, 0.119, 18.642], [-0.044, 8.187, 18.594], [10.312, 1.604, 18.029], [0.656, 6.728, 11.675], [3.07, 6.412, 14.308], [1.886, 7.378, 12.938], [5.131, 4.787, 18.662], [10.207, 5.83, 9.014], [7.624, 2.094, 14.904], [5.559, 7.805, 13.256], [6.058, 1.838, 13.709], [10.338, 4.706, 18.032], [3.589, 3.31, 14.906], [2.871, 10.451, 10.489], [9.124, 5.924, 15.261]]}, "run_times": ["melt and quench of 2 cells with the learned potential PET-MAD, 64 runs (159 atoms): 2,486 to 4,878 s each on 4 vCPUs (AMD EPYC, Intel Xeon).", "r²SCAN relaxation, 127 runs (159 atoms): 87 to 1,360 s each on 16 vCPUs (AMD EPYC, Intel Xeon).", "HSE06 single point, 4 runs (159 atoms): 569 to 758 s each on 16 vCPUs (Intel Xeon)."]}